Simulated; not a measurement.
{"formula": "C13H14CdCl2N2", "space_group": "P2/c", "property": "Bader charges", "method": {"name": "r²SCAN+rVV10, with Bader's analysis of the density", "program": "our DFT code", "known_error": "In our tests on over 100 crystals, our DFT code's and VASP's mean charges of an element differed by 0.01 e in the median, and by about 0.3 e at most, in perchlorates, where our DFT code's match a calculation with all the electrons."}, "notes": ["Sites are numbered by element in the order of the structure's list, and are given only where an element's atoms differ by 0.05 e or more.", "A Bader charge is not an oxidation state: in a salt it's usually smaller, and in an alloy it also counts how the atoms share the space.", "Our own script averages the atoms' charges, and gives any maximum of the density on a bond between two like atoms of a non-metal or metalloid to those atoms.", "The remaining notes are on the crystal's structure and ground state.", "The gap in r²SCAN+rVV10 is typically 20 to 30% too narrow, by our tests."], "structure": {"cell": {"a": 13.429, "b": 4.2, "c": 12.001, "beta": 109.1}, "sites": [["N", "4g", 0.1489, 0.2122, 0.203], ["H", "4g", 0.1197, 0.2946, 0.1184], ["H", "4g", 0.1728, 0.4044, 0.2571], ["H", "4g", 0.1901, 0.0957, 0.5308], ["H", "4g", 0.2928, 0.0291, 0.4051], ["H", "4g", 0.339, 0.4617, 0.5509], ["H", "4g", 0.4444, 0.3245, 0.9249], ["H", "4g", 0.4833, 0.2295, 0.173], ["Cd", "2e", 0, 0.0804, 0.25], ["C", "2f", 0.5, 0.3848, 0.25], ["C", "4g", 0.2336, 0.0034, 0.7159], ["C", "4g", 0.2464, 0.1458, 0.6169], ["C", "4g", 0.3038, 0.0756, 0.8273], ["C", "4g", 0.331, 0.3488, 0.6289], ["C", "4g", 0.3886, 0.2763, 0.8379], ["C", "4g", 0.4045, 0.4131, 0.739], ["Cl", "4g", 0.0746, 0.3736, 0.9]], "relaxed_in": "r²SCAN+rVV10", "starting_structure": "a measured one from the Crystallography Open Database"}, "values": {"mean_charges_e": {"N": -1.2, "H": 0.16, "Cd": 1.21, "C": 0.03, "Cl": -0.7}, "charges_of_unlike_sites_e": {"H1": 0.45, "H2": 0.43, "H3": 0.08, "H4": 0.06, "H5": 0.04, "H6": 0.02, "H7": 0.03, "C1": 0.04, "C2": 0.33, "C3": -0.03, "C4": -0.04, "C5": -0.04, "C6": -0.05, "C7": 0.0}, "mean_basin_volumes_Å3": {"N": 12.9, "H": 5.9, "Cd": 16.8, "C": 10.0, "Cl": 31.5}}, "ground_state": {"method": "r²SCAN+rVV10", "program": "our DFT code", "energy_above_hull_meV_per_atom": 133, "magnetic_order": "none"}, "run_times": {"this_property": ["Our DFT code, r²SCAN+rVV10 single point with Bader charges (64 atoms, 60 k-points): 29 s on 16 vCPUs (AMD EPYC)."]}}